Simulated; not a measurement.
{"formula": "CaCd2As2", "space_group": "P-3m1", "property": "large polarons", "method": {"name": "r²SCAN, by Fröhlich's model and Feynman's solution of it, from the band masses, the Born charges and the vibrations at Γ", "program": "dft", "known_error": "In our tests on six simple semiconductors and halides, the electrons' coupling lay within 20% of the value that follows from measurements in five (listed by Devreese, arXiv:cond-mat/0004497) and was half of it in CuCl (whose measured phonon we took from memory), and holes, edges of d or f bands and compounds of Pb, Bi or Po weren't tested."}, "notes": ["Spin–orbit coupling is left out. Where an edge is made of the levels of As, other than s levels, it can change that carrier's mass severalfold, and the other values change with the mass.", "Masses are in electron masses, at the polar phonons' energy from each band edge, and α is the Fröhlich coupling. The model leaves out short-range forces, which can trap a carrier whatever its α."], "caution": "Some of these results are doubtful; see the notes after them.", "values": {"electron_frohlich_coupling": 0.271, "electron_polaron_binding_meV": 7.0, "electron_polaron_mass_m_e": 0.086, "hole_frohlich_coupling": 0.5, "hole_polaron_binding_meV": 13, "hole_polaron_mass_m_e": 0.34, "mean_longitudinal_polar_phonon_meV": 26}, "structure": {"cell": {"a": 4.408, "c": 7.197}, "sites": [["Ca", "1a", 0, 0, 0], ["Cd", "2d", "1/3", "2/3", 0.3661], ["As", "2d", "1/3", "2/3", 0.7625]], "relaxed_in": "r²SCAN", "starting_structure": "a measured one from the Crystallography Open Database"}, "ground_state": {"method": "r²SCAN", "program": "dft", "energy_above_hull_meV_per_atom": 0, "magnetic_order": "none"}, "notes_on_the_results": {"notes": ["ε∞ is 11.63 and ε₀ is 21.7, and 1/ε∞ − 1/ε₀, as a mean over directions, is 0.0398. The longitudinal polar modes that screen most lie between 22 and 27 meV.", "Electrons, at Γ: the conductivity mass is 0.082, and α uses ⟨√m⟩² = 0.085. Summed over the polar modes, α is 0.27, and with a mean phonon of 26 meV the length √(ħ/2mω) is 41.7 Å. The polaron is bound by 7.0 meV, and its mass is 0.086.", "Holes, at Γ: the conductivity mass is 0.31, and α uses ⟨√m⟩² = 0.29, over 2 bands. Summed over the polar modes, α is 0.50, and with a mean phonon of 26 meV the length √(ħ/2mω) is 22.7 Å. The polaron is bound by 12.9 meV, and its mass is 0.34. With the band's anisotropy, the coupling is taken to add to the polaron's mass as α = 0.57 would in a round band. By direction and band, the masses run from about 0.052 to 1.0 or more, so one mass stands for them only roughly.", "With so narrow a calculated gap, ε∞ and a light band's mass can be far off, and the polarons' values with them.", "The remaining notes are on the crystal's structure and ground state.", "At its size, the gap in r²SCAN is typically 20 to 40% too narrow, by our tests, and can be under half the real one."]}, "run_times": {"this_property": ["r²SCAN DFPT Γ-point phonons, permittivity and Born charges with their ground state (5 atoms, 450 k-points, further k-points of its own for the field's response): 44 s on 16 vCPUs (AMD EPYC).", "r²SCAN single point with band energies (5 atoms, 240 k-points, bands at 56 k-points): 8 s on 4 vCPUs (AMD EPYC).", "Together these used 12 vCPU-minutes."]}}